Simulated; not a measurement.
{"formula": "NaPbB5O9", "space_group": "P2_1/c", "property": "point defect", "of": {"defect": "Na vacancy"}, "method": {"name": "DD-RSH-CAM supercell at one k-point, with the atoms held where r²SCAN left them after a search in PBEsol, and corrected for its size", "program": "VASP 6.6.1, with our DFT code for the band gap and the permittivities, and pydefect 0.10.1 for the correction"}, "notes": ["Charges from +1 to −1 were calculated, in a supercell of 128 atoms whose images lie 9.4 Å apart. There, at one mean-value k-point, away from Γ, VASP relaxed seven defect structures with PBEsol, and then, with r²SCAN, the best at each charge that the defect held. A relaxation stops, often at its first step in the second functional, once it is predicted to gain under 4 meV more in the first or 8 meV in the second, and that gain is counted. One that runs out of steps may have up to 50 meV left. The size correction (after Kumagai and Oba) uses a static permittivity of 6.2 to 10.6 by axis.", "In our tests on nine oxides of Zn, Cd or main-group metals, DD-RSH-CAM's gap was always wider than the measured one, by 0.7 eV on average. So this gap may be too wide, and levels may lie nearer one edge or both than is given.", "The remaining notes are on the crystal's structure and ground state.", "The gap in r²SCAN is typically 20 to 30% too narrow, by our tests.", "With spin–orbit coupling a gap in r²SCAN is usually too narrow, so it needn't be nearer the real one than the gap without."], "caution": "Some of these results are doubtful; see the notes after them.", "values": {"host_band_gap_eV": 7.85, "stable_charges": [0, -1], "further_charges_may_be_stable": true, "transition_levels": [{"charges": "0/-1", "above_valence_band_eV": 2.01, "below_conduction_band_eV": 5.84}]}, "structure": {"cell": {"a": 6.525, "b": 13.067, "c": 8.594, "beta": 104.74}, "sites": [["Na", "4e", 0.0351, 0.0886, 0.3704], ["Pb", "4e", 0.4107, 0.7112, 0.4442], ["B", "4e", 0.0449, 0.1516, 0.8535], ["B", "4e", 0.0806, 0.2455, 0.1178], ["B", "4e", 0.2934, 0.5516, 0.7538], ["B", "4e", 0.3349, 0.1129, 0.7257], ["B", "4e", 0.4105, 0.562, 0.1314], ["O", "4e", 0.0044, 0.6733, 0.4933], ["O", "4e", 0.0107, 0.7436, 0.7556], ["O", "4e", 0.0828, 0.5636, 0.7211], ["O", "4e", 0.2463, 0.1934, 0.6024], ["O", "4e", 0.267, 0.1287, 0.8706], ["O", "4e", 0.2722, 0.0139, 0.6492], ["O", "4e", 0.3334, 0.6526, 0.0731], ["O", "4e", 0.3715, 0.0426, 0.3181], ["O", "4e", 0.4309, 0.6264, 0.7312]], "relaxed_in": "r²SCAN", "starting_structure": "a measured one from the Crystallography Open Database"}, "ground_state": {"method": "r²SCAN", "program": "our DFT code", "energy_above_hull_meV_per_atom": 0, "magnetic_order": "none"}, "notes_on_the_results": {"notes": ["VASP then ran DD-RSH-CAM on three of the defect's structures and on the perfect cell, with the atoms held. Those are the states that were stable in r²SCAN or might become so, and the hybrid hasn't tested any other charge. The valence-band top is the perfect cell's highest level, moved by r²SCAN's step from its k-point to the true top, and the gap of 7.8 eV is DD-RSH-CAM's by our DFT code. These values leave out spin–orbit coupling, which narrows the ground state's gap by 0.43 eV. DD-RSH-CAM's share of exact exchange falls from 100% at short range to 35% at long range, which is the inverse of the crystal's electronic permittivity, and is half way between at 0.4 Å.", "As the Fermi level rises through the gap, the defect's charge goes from 0 to −1. (0/−1) lies 2.01 eV above the valence-band top and 5.84 eV below the conduction-band bottom. No positive state was found to be stable in the gap (but no starting structure put a second hole into the first one's distortion).", "Counting from the valence-band top, the study from r²SCAN's energies, in HSE06's gap of 5.9 eV, has (0/−1) at 1.62 eV. That puts (0/−1) 4.33 eV below HSE06's conduction-band bottom. That study's energy at a charge of 0 isn't plain r²SCAN's, whose self-interaction tends to spread a carrier. The trapped hole's energy is taken from its orbital, as calculated in the same structure without that carrier.", "At a charge of −1, its 7 nearest O (at first 2.38 to 2.70 Å away) move about 0.1 Å outwards, and its nearest B (at first 2.84 Å away) moves about 0.05 Å inwards. At a charge of 0, with one unpaired electron and 82% of the atoms' spin on one O, its 7 nearest O (at first 2.38 to 2.70 Å away) move about 0.1 Å outwards, and its nearest B (at first 2.84 Å away) moves about 0.05 Å inwards.", "At a charge of 0, DD-RSH-CAM leaves a force of 1.1 eV/Å, net of any in the perfect cell, on an atom, so that state might gain up to some tenths of an eV by relaxing. With self-interaction taken out, the study in r²SCAN traps a hole 1.62 eV from the valence-band top, at a charge of 0. Methods can differ by half an eV or more on such a carrier, even on one structure.", "The study in r²SCAN has these doubts, which the hybrid hasn't tested. With the Fermi level at the valence-band top, Pb on Na's site and a distant vacancy of Pb together cost 1.2 eV less, so there this vacancy may turn into such a pair.", "The remaining notes are on the crystal's structure and ground state.", "The ground state's band edges weren't searched for again with spin–orbit coupling, so its gap with that may be too wide."], "on_the_method": {"known_error": "This sort of defect wasn't checked systematically, but donors' levels deeper than 0.1 eV were 0.4 eV from measured ones on average, and anion vacancies' 0.2 eV."}}, "run_times": {"this_property": ["Our DFT code, r²SCAN DFPT permittivity and Born charges with their ground state (64 atoms, 20 k-points, further k-points of its own for the field's response): 32 s on 16 vCPUs (AMD EPYC).", "Our DFT code, RPA@r²SCAN dielectric matrix at one q-point with its ground state (64 atoms, 2 k-points, 2,956 empty bands, 100 eV screening cutoff): 5.5 min on 16 vCPUs (AMD EPYC).", "Our DFT code, DD-RSH-CAM single point (64 atoms, 8 k-points): 2.7 min on 32 vCPUs (AMD EPYC).", "Our DFT code, DD-RSH-CAM's screened stand-in single point with band energies (64 atoms, 8 k-points, bands at 1 k-point): 3.6 min on 32 vCPUs (AMD EPYC).", "Our DFT code, r²SCAN single point (64 atoms, 20 k-points): 11 s on 16 vCPUs (AMD EPYC).", "Our DFT code, HSE06 single point with band energies (64 atoms, 8 k-points, bands at 1 k-point): 4.0 min on 32 vCPUs (AMD EPYC).", "Our DFT code, r²SCAN single point with band energies (64 atoms, 45 k-points, bands at 4 k-points): 17 s on 16 vCPUs (AMD EPYC).", "Our DFT code, r²SCAN DFPT Γ-point phonons, permittivity and Born charges with their ground state (64 atoms, 20 k-points, further k-points of its own for the field's response): 5.8 min on 16 vCPUs (AMD EPYC).", "pydefect, finite-size charge corrections, 16 runs: 3 to 5 s each on 4 vCPUs, summing to 56 s.", "Its runs, timed or not, include those on the perfect crystal, and the semilocal search for the defect's structures."]}}